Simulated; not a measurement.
{"formula": "Cu6NbVTe8", "space_group": "P-42m", "property": "point defect", "of": {"defect": "Nb vacancy"}, "method": {"name": "HSE06 supercell at one k-point, with the atoms held where r²SCAN+rVV10 left them after a search in PBEsol, and corrected for its size", "program": "VASP 6.6.1, with our DFT code for the band gap and the permittivities, and pydefect 0.10.1 for the correction"}, "notes": ["Charges from +1 to −5 were calculated, in a supercell of 64 atoms whose images lie 11.8 Å apart. There, at one mean-value k-point, away from Γ, VASP relaxed 45 defect structures with PBEsol, and then, with r²SCAN+rVV10, the best at each charge that the defect held. A relaxation stops, often at its first step in the second functional, once it is predicted to gain under 4 meV more in the first or 8 meV in the second, and that gain is counted. One that runs out of steps may have up to 50 meV left. The size correction (after Kumagai and Oba) uses a static permittivity of 10.5 to 10.6 by axis.", "Each charge's spin was chosen at a k-point that splits degenerate levels, and in PBEsol unless another came close there, so a higher one may be the true one.", "The remaining notes are on the crystal's structure and ground state.", "r²SCAN+rVV10 puts Cu's and Ag's filled d levels too high, so such a compound's gap is typically 0.6 to 1.1 eV too narrow, and can close."], "caution": "Some of these results are doubtful; see the notes after them.", "structure": {"cell": {"a": 5.877, "c": 11.739}, "sites": [["Cu", "2e", 0.5, 0, 0], ["Cu", "2f", 0.5, 0, 0.5], ["Cu", "2g", 0, 0, 0.2506], ["Nb", "1a", 0, 0, 0], ["V", "1c", 0, 0, 0.5], ["Te", "4n", 0.252, 0.252, 0.3745], ["Te", "4n", 0.2606, 0.2606, 0.8691]], "relaxed_in": "r²SCAN+rVV10", "starting_structure": "a guess, made by putting other elements into another crystal's structure, and relaxing or resizing it with learned potentials"}, "values": {"host_band_gap_eV": 1.35, "stable_charges": null, "transition_levels": [{"charges": "0/-1", "above_valence_band_eV": null, "below_conduction_band_eV": null}, {"charges": "-1/-2", "above_valence_band_eV": null, "below_conduction_band_eV": null}]}, "ground_state": {"method": "r²SCAN+rVV10", "program": "our DFT code", "energy_above_hull_meV_per_atom": 0, "magnetic_order": "none"}, "notes_on_the_results": {"notes": ["VASP then ran HSE06 on five of the defect's structures and on the perfect cell, with the atoms held. Those are the states that were stable in r²SCAN or might become so, and the hybrid hasn't tested any other charge. The valence-band top is the perfect cell's highest level, moved by r²SCAN's step from its k-point to the true top, and the gap of 1.4 eV is HSE06's by our DFT code. These values leave out spin–orbit coupling, which narrows the ground state's gap by 0.08 eV.", "As the Fermi level rises through the gap, the defect's charge seems to go from 0 to −1, then −2. (0/−1) isn't settled, and came out 0.39 eV above the valence-band top and 0.96 eV below the conduction-band bottom. (−1/−2) isn't settled, and came out 0.80 eV above the valence-band top and 0.56 eV below the conduction-band bottom. No positive state was found to be stable in the gap (though the crossing (+1/0) lies only 0.05 eV inside the valence band).", "Counting from the valence-band top, the study from r²SCAN+rVV10's energies, in the same gap, has (+1/0) at 0.27 eV; (0/−1) at 0.63 eV; (−1/−2) at 0.98 eV.", "At a charge of −2, with three unpaired electrons and 36% of the atoms' spin on two V, its 4 nearest Te (at first 2.66 Å away) move about 0.15 Å inwards, and its 6 nearest Cu (at first 2.94 Å away) move by under 0.05 Å on average. At a charge of −1, with two unpaired electrons and 40% of the atoms' spin on two V, its 4 nearest Te (at first 2.66 Å away) move about 0.2 Å inwards, and its 6 nearest Cu (at first 2.94 Å away) move by under 0.05 Å on average. At a charge of 0, with one unpaired electron and 59% of the atoms' spin on three V and one Te, its 4 nearest Te (at first 2.66 Å away) move about 0.2 Å inwards, and its 6 nearest Cu (at first 2.94 Å away) move by under 0.05 Å on average.", "At a charge of −3 or above, the vacancy's holes can bond the anions around it in many ways. So further starting structures brought those anions together, or moved one towards the empty site. The most promising new structures, if any, were also relaxed in r²SCAN+rVV10, and count where it finds them clearly lower. A still lower one isn't ruled out. At a charge of 0, −1 and −2 the host's own atoms have taken moments in the hybrid, which the runs without spin lack. That can make it far too stable, so these levels and energies can't be trusted.", "The study in r²SCAN has these doubts, which the hybrid hasn't tested. With the Fermi level at the conduction-band bottom, Cu on Nb's site and a distant vacancy of Cu together cost 0.7 eV less, so there this vacancy may turn into such a pair."], "on_the_method": {"known_error": "This sort of defect wasn't checked systematically, but donors' levels deeper than 0.1 eV were 0.3 eV from measured ones on average, and anion vacancies' 0.5 eV."}}, "run_times": {"this_property": ["Our DFT code, r²SCAN single point, 2 runs (16 atoms): 22 s (32 k-points) and 39 s (100 k-points) on 4 vCPUs (AMD EPYC).", "Our DFT code, r²SCAN single point with band energies (16 atoms, 64 k-points, bands at 59 k-points): 23 s on 16 vCPUs (AMD EPYC).", "Our DFT code, r²SCAN single point with band energies, 2 runs (16 atoms): 32 s (64 k-points, bands at 13 k-points) and 33 s (75 k-points, bands at 4 k-points) on 4 vCPUs (AMD EPYC).", "Our DFT code, HSE06 single point with band energies (16 atoms, 75 k-points, bands at 5 k-points): 3.9 min on 32 vCPUs (AMD EPYC).", "Our DFT code, r²SCAN DFPT Γ-point phonons, permittivity and Born charges with their ground state (16 atoms, 64 k-points, further k-points of its own for the field's response): 2.1 min on 16 vCPUs (AMD EPYC).", "pydefect, finite-size charge corrections, 56 runs: 2 to 4 s each on 4 vCPUs, summing to 2.3 min.", "Its runs, timed or not, include those on the perfect crystal, and the semilocal search for the defect's structures."]}}